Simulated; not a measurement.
{"formula": "Au5As", "space_group": "Amm2", "property": "optical response and colour of a metal", "method": {"name": "r²SCAN", "program": "our DFT code", "known_error": "In our tests on 21 metals, its reflectance near 633 nm missed the measured one by 4 percentage points in the median, but by 19 to 28 in copper, TiN and AuAl₂, and in an earlier test by 38 in VN."}, "notes": ["The spectrum is that of independent particles, without local fields or spin–orbit coupling. The free electrons' damping isn't calculated, but taken as 0.1 eV. The transitions between bands are smeared by 0.1 eV, and their lifetimes, which would smooth peaks and dips, are left out.", "A reflectance is a flat surface's at normal incidence, and the colour is that of its mirror reflection in daylight. They and ε are means over polarisations. The film is free-standing and has that mean ε, and the sunlight is AM1.5G. The sphere is far smaller than the wavelength, and a value for a range is a mean over photon energy.", "r²SCAN puts the filled d bands of Au too high, so any transitions from them begin too low, in a true metal by some tenths of an eV.", "The lowest plasmon is taken as the first energy at which ε₁ rises through zero with an ε₂ under 2, or under 5 if that zero is sharp. The strongest peak of energy loss can lie far higher. Over 8 eV ε₁ often grazes zero, so the plasmon can be many eV wide, and another zero could have counted. Its energy hasn't been tested against measurement."], "structure": {"cell": {"a": 4.877, "b": 2.869, "c": 15.298}, "sites": [["Au", "2a", 0, 0, 0], ["Au", "2a", 0, 0, 0.3345], ["Au", "2a", 0, 0, 0.6675], ["Au", "2b", 0.5, 0, 0.1068], ["Au", "2b", 0.5, 0, 0.4412], ["As", "2b", 0.5, 0, 0.7678]], "relaxed_in": "r²SCAN", "starting_structure": "a calculated one from the Alexandria database"}, "values": {"unscreened_plasma_energy_of_free_electrons_eV": 5.7, "least_unscreened_plasma_energy_over_polarisations_eV": 5.29, "polarisation_of_plasmon_and_onset": "along b", "lowest_plasmon_eV": 10.83, "interband_onset_eV": null, "reflectance_percent": {"450 nm": 57, "550 nm": 68, "633 nm": 73, "650 nm": 73}, "permittivity_at_633_nm": {"ε1": -18, "ε2": 20}, "interband_ε2": {"0.5 eV": 73, "0.75 eV": 66, "1 eV": 56, "1.25 eV": 45, "1.5 eV": 35, "2 eV": 18, "3 eV": 11, "5 eV": 5.9}, "plasmonic_quality_−ε1/ε2_at_633_nm": 0.86, "colour_CIELAB": {"L*": 86, "a*": 1, "b*": 9, "C*": 10}, "sunlight_absorbed_by_an_opaque_piece_percent": 30, "daylight_through_a_10_nm_film_percent": 25, "width_of_hyperbolic_range_eV": 0.0, "absorption_of_a_small_sphere_in_water_um2_per_um3": {"400 to 700 nm": 17, "700 to 1350 nm": 3.0}, "mean_interband_ε2_from_800_to_2500_nm": 55}, "ground_state": {"method": "r²SCAN", "program": "our DFT code", "energy_above_hull_meV_per_atom": 147, "magnetic_order": "none"}, "repeats": [{"of": "a metal's optical spectrum", "report": ["Where the record gives no value, any figure that this repeat has for it isn't a value either.", "Optical spectrum by independent particles, in VASP with r²SCAN, on the structure that r²SCAN relaxed in our DFT code, without local fields or spin–orbit coupling. It takes from our DFT code what the highest bands add to ε₁. The free electrons' damping isn't calculated, but taken as 0.1 eV. VASP smears the transitions by 0.2 eV, against 0.1 in our DFT code, so more of the lowest ones' absorption can show at 0.5 eV. VASP's usual k-meshes left some of the spectrum's values unsettled, so they are all from a denser run.", "The free electrons' plasma energy is 5.77 eV (5.4 along a, 6.4 along b and 5.4 along c). The plasmon is given for light polarised along b, where the crystal conducts best. With the other transitions, the lowest plasmon lies at 10.73 eV, where that polarisation's ε₁ rises through zero and ε₂, with the free electrons' part, is 2.0.", "The transitions between bands give a mean ε₂ of 66 at 0.5 eV, 55 at 1 eV, 19 at 2 eV, 11 at 3 eV and 5.9 at 5 eV. Up to 8 eV, it has a peak of 67 at 0.6 eV. For light polarised along b, their ε₂ is already over 1 at 0.3 eV, the lowest energy that is looked at, so no onset is given. A clear window, in which it stays under 1 just above the plasmon, is looked for only where the plasmon lies under 5 eV.", "At 633 nm (1.96 eV) the mean ε is −17 + 21i, so that −ε₁/ε₂ is 0.81, and a flat surface reflects 72%, as a mean over polarisations. By axis it reflects 75% along a, 75% along b and 68% along c, a contrast of 7 points.", "It reflects 57% at 450 nm, 68% at 550 nm and 73% at 650 nm. In daylight that is a lightness L* of 86, with a* = 0 (red is positive and green negative) and b* = 9 (yellow is positive and blue negative), for a chroma of 9.", "An opaque piece absorbs 30% of sunlight (AM1.5G), and a free film 10 nm thick, with its ε averaged over directions, would pass 24% of daylight.", "A sphere of it in water, far smaller than the wavelength, has a cross-section for absorption, in μm² for each μm³, of 17 from 400 to 700 nm and 3.0 from 700 to 1350 nm, as means over photon energy. It has no strong, clear peak between 0.5 and 5 eV, but rises to 82 by 5 eV. The sphere's plasmon needs ε₁ near −3.5 and a small ε₂.", "From 800 to 2500 nm the transitions between bands give a mean ε₂ of 53. Within that range their ε₂ is 66 at 0.5 eV, 64 at 0.75 eV, 55 at 1 eV, 45 at 1.25 eV and 36 at 1.5 eV.", "From 6.04 eV to 6.95 eV, ε₁ is negative for one polarisation and positive for another. But to count as hyperbolic it has to be larger in size than ε₂ in both, and no such range is 0.05 eV wide. Within that stretch it comes nearest at 6.74 eV, where ε is 0.16 + 4.9i along a, −0.18 + 5.1i along b and −0.71 + 5.3i along c.", "These values are from the mean of the spectra on several k-meshes, whose plasma energies are 5.7, 5.7 and 5.8 eV."]}], "notes_on_the_results": {"notes": ["The free electrons' plasma energy is 5.70 eV (5.3 along a, 6.3 along b and 5.5 along c). The plasmon is given for light polarised along b, where the crystal conducts best. With the transitions between bands, the lowest plasmon lies at 10.83 eV, where that polarisation's ε₁ rises through zero and ε₂, with the free electrons' part, is 2.0.", "Up to 8 eV, the mean ε₂ of the transitions between bands has a local peak of 73 at 0.6 eV. For light polarised along b, the ε₂ of the transitions between bands is already over 1 at 0.3 eV, the lowest energy that is looked at, so no onset is given. A clear window, in which it stays under 1 just above the plasmon, is looked for only where the plasmon lies under 5 eV.", "At 633 nm, depending on the polarisation, it reflects 75% along a, 76% along b and 69% along c, a contrast of 7 points.", "The absorption of a small sphere of it in water has no strong, clear peak between 0.5 and 5 eV, but rises to 82 μm² per μm³ by 5 eV. The sphere's plasmon needs ε₁ near −3.5 and a small ε₂.", "From 5.96 eV to 6.91 eV, ε₁ is negative for one polarisation and positive for another. But to count as hyperbolic it has to be larger in size than ε₂ in both, and no such range is 0.05 eV wide. Within that stretch it comes nearest at 6.32 eV, where ε is 0.19 + 4.9i along a, −0.24 + 5.2i along b and −0.60 + 5.5i along c."]}, "run_times": {"this_property": ["Our DFT code, r²SCAN single point with independent-particle optics (6 atoms, 540 k-points, 270-point k-mesh for the optics, 89 bands, k·p interpolation between the k-points): 2.8 min on 4 vCPUs (Intel Xeon)."]}}